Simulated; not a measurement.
{"formula": "Zn2As2O7", "space_group": "C2/m", "property": "band gap under pressure", "method": {"name": "r²SCAN, from cells of slightly less and more volume with the shape and atoms relaxed, at 0 K", "program": "dft", "known_error": "In our tests of r²SCAN on nine mostly stiff crystals without moments, the gap's dE/d ln V was on average 1.0 eV from the measured one and its dE/dP 7 meV per GPa, though a soft crystal's error per GPa can be many times that."}, "notes": ["The remaining notes are on the crystal's structure and ground state.", "The gap in r²SCAN is typically 20 to 30% too narrow, by our tests."], "values": {"gap_slope_with_pressure_meV_per_GPa": 37.6, "gap_slope_with_log_volume_eV": -4.33, "least_direct_gap_slope_with_log_volume_eV": -4.85, "hydrostatic_bulk_modulus_GPa": 115}, "structure": {"cell": {"a": 6.678, "b": 8.447, "c": 4.794, "beta": 104.77}, "sites": [["Zn", "4g", 0, 0.3079, 0], ["As", "4i", 0.2299, 0, 0.4036], ["O", "2c", 0, 0, 0.5], ["O", "4i", 0.4043, 0, 0.7265], ["O", "8j", 0.2309, 0.1656, 0.2121]], "relaxed_in": "r²SCAN", "starting_structure": "a calculated one from the Materials Project"}, "ground_state": {"method": "r²SCAN", "program": "dft", "energy_above_hull_meV_per_atom": 10, "band_gap_eV": 2.81, "magnetic_order": "none"}, "notes_on_the_results": {"notes": ["With 2% less and more volume (steps of 0.02 in ln V), and the shape and atoms relaxed, the pressure changes by +2.45 and −2.16 GPa, which is a bulk modulus of 115 GPa. Each 1% of volume changes a by 0.58%, b by 0.30% and c by 0.28%, and the angles too.", "The r²SCAN gap changes by +89 meV when squeezed and by −84 meV when stretched, so dE/d ln V is −4.33 eV and dE/dP is 37.6 meV per GPa.", "The least direct gap changes by +99 meV when squeezed and by −95 meV when stretched, so its dE/d ln V is −4.85 eV and its dE/dP is 42.1 meV per GPa.", "The remaining notes are on the crystal's structure and ground state.", "Another structure of this formula, a measured one (COD 2104874) in space group C2/c, lies 10 meV per atom below the crystal."]}, "run_times": {"this_property": ["r²SCAN relaxation in a fixed cell, 5 runs (11 atoms, 288 k-points): from 16 s (1 step) to 58 s (5 steps) on 4 vCPUs, summing to 2.6 min.", "r²SCAN relaxation in a fixed cell, 2 runs (11 atoms, 288 k-points): 10 s (2 steps) and 11 s (4 steps) on 16 vCPUs (Intel Xeon).", "r²SCAN single point with band energies, 3 runs (11 atoms, 80 k-points, bands at 67 k-points): 17 to 18 s each on 4 vCPUs (Intel Xeon), summing to 52 s.", "Together these used 19 vCPU-minutes."]}}